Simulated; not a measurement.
{"formula": "LaAg8Se6", "space_group": "R-3", "property": "orbital make-up of the electronic states", "method": {"name": "r²SCAN, with Löwdin's projections of the states", "program": "our DFT code", "known_error": "In our tests on 61 crystals, our DFT code and VASP agreed within 0.05 eV on a centre and 1 point on a share nine times in ten, but another choice of orbitals often changes a share by 10 to 60% of itself, and typically moves a centre by 0.1 eV, or by 0.3 for an early metal's d and 0.7 for a metal's p."}, "notes": ["Our DFT code projects the states on free atoms' orbitals, made orthogonal by Löwdin's method, and our own script averages over energy, so counts and shares are approximate.", "A shell's centre is the mean energy of the middle 80% of its filled states, over all its element's atoms, and its marks are the means around their 10% and 90% points. Its count includes its share of the bonds, so a formally empty shell has one too.", "Energies are from the Fermi level, and states are counted down to −12 eV, or −17 for La 5d and Se 4p. A shell may have gaps between its marks, so its centre is a mean and needn't be a level. Weight in a distant band can pull a mark far out, and the centre too.", "Densities of states are of both spins, and are converged to about 5%, except beside narrow peaks and in dips. Those at the Fermi level are averaged over about 0.1 eV, so beside a steep edge they take in its tail.", "The rest of the states lies in shells that aren't named, such as most elements' outer s, or in no orbital, as between the atoms. Most metals' empty p shells aren't projected on, so their neighbours' counts and shares take in part of that weight.", "The d shell of La is wide enough to take in part of the neighbours' states, so its weight in the filled states and at the Fermi level can be too high.", "The f shell of La is empty in the free atom, so its count is mixed in from other states, and its weight in the filled states and at the Fermi level depends much on the projection.", "These states are calculated without spin–orbit coupling, which would split Se 4p."], "caution": "The crystal's structure or ground state is in some doubt; see the notes after the results.", "structure": {"cell": {"a": 7.633, "c": 21.591}, "sites": [["Ag", "6c", 0, 0, 0.2332], ["Ag", "18f", 0.013, 0.293, 0.1329], ["La", "3a", 0, 0, 0], ["Se", "18f", 0.0013, 0.3247, 0.5924]], "relaxed_in": "r²SCAN", "starting_structure": "a calculated one from the Alexandria database"}, "values": {"filled_shells": {"Ag 4d": {"electrons_per_atom": 9.8, "centre_eV": -3.7, "lower_mark_eV": -4.9, "upper_mark_eV": -2.1}, "La 5d": {"electrons_per_atom": 1.9, "centre_eV": null, "lower_mark_eV": null, "upper_mark_eV": -0.6}, "La 4f": {"electrons_per_atom": 0.2, "centre_eV": -0.91, "lower_mark_eV": -3.6, "upper_mark_eV": -0.1}, "Se 4p": {"electrons_per_atom": 4.7, "centre_eV": -2.2, "lower_mark_eV": -4.9, "upper_mark_eV": -0.3}}, "states_at_the_fermi_level_per_eV_per_atom": 0.47, "mean_states_per_eV_per_atom_in_ranges_from_the_fermi_level": {"−1.5 to 0 eV": 0.88, "−0.3 to 0 eV": 0.8, "0 to 0.3 eV": 0.22, "0 to 1.5 eV": 0.047}, "shares_at_the_fermi_level_percent": {"Se 4p": 72, "Ag 4d": 21, "La 4f": 3, "La 5d": 2, "the rest": 3}, "states_at_the_fermi_level_per_eV_per_atom_of_its_element": {"Ag 4d": 0.18, "La 5d": 0.11, "La 4f": 0.18, "Se 4p": 0.84}}, "ground_state": {"method": "r²SCAN", "program": "our DFT code", "energy_above_hull_meV_per_atom": 78, "magnetic_order": "none"}, "notes_on_the_results": {"notes": ["Part of La 5d lies far down, among the s bands, which pull its lower mark down to −10.6 eV, and can pull its centre too, which comes out at −2.85 eV, so neither is given as a value.", "Within 1.5 eV of the Fermi level the density of states, per eV and atom and averaged over about 0.1 eV, is highest (1.18) at −0.85 eV. It stays above half of that from −1.63 to −0.03 eV, which reaches beyond those 1.5 eV. Unaveraged, it is under 0.002, as in a gap or a very light band, from about +0.33 to +1.18 eV.", "The remaining notes are on the crystal's structure and ground state.", "Started from a learned potential's guess instead, DFT relaxes the crystal into another form, with space group R-3 and 22.51 Å³ per atom, which is 26 meV per atom lower, and which the energy above the hull doesn't count.", "The ground state's Fermi level lies about 0.3 eV below a gap of about 0.8 eV, with 1 hole between them for every 15 atoms."]}, "run_times": {"this_property": ["Our DFT code, r²SCAN single point with density of states (15 atoms, 6×6×6 k-mesh, 11×11×11 k-mesh for the density of states): 94 s on 16 vCPUs (Intel Xeon)."]}}